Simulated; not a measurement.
{"formula": "YNiRh2", "space_group": "R-3m", "property": "electric field gradients and quadrupole couplings", "method": {"name": "r²SCAN", "program": "our DFT code", "known_error": "In our tests on 74 crystals, 83 quadrupole couplings of various elements lay typically 10% from the measured ones, and within 25% four times in five, though small ones can be far off."}, "notes": ["The gradients are for atoms at rest. Vzz is the tensor's principal value of largest size. A coupling is the size of eQVzz/h, for the isotope's tabulated quadrupole moment Q (Stone, IAEA, INDC(NDS)-0833, 2021). A site's number counts its element's sites in the structure's order."], "caution": "Some of these results are doubtful; see the notes after them.", "values": {"sites": {"Y1": {"Vzz_1e21_V_per_m2": 5.48, "asymmetry": 0.0}, "Y2": {"Vzz_1e21_V_per_m2": -0.07, "asymmetry": 0.0}, "Ni1": {"Vzz_1e21_V_per_m2": -0.9, "asymmetry": 0.0, "Vzz_axis": "along c", "isotope": "61Ni", "quadrupole_coupling_size_MHz": 3.53, "highest_NQR_line_MHz": 1.76}, "Ni2": {"Vzz_1e21_V_per_m2": 1.67, "asymmetry": 0.0, "Vzz_axis": "along c", "isotope": "61Ni", "quadrupole_coupling_size_MHz": 6.56, "highest_NQR_line_MHz": 3.28}, "Rh": {"Vzz_1e21_V_per_m2": -4.68, "asymmetry": 0.18}}}, "structure": {"cell": {"a": 5.231, "c": 24.488}, "sites": [["Y", "3a", 0, 0, 0], ["Y", "6c", 0, 0, 0.1403], ["Ni", "3b", 0, 0, 0.5], ["Ni", "6c", 0, 0, 0.3329], ["Rh", "18h", 0.1664, 0.8336, 0.2517]], "relaxed_in": "r²SCAN", "starting_structure": "a calculated one from the Alexandria database"}, "ground_state": {"method": "r²SCAN", "program": "our DFT code", "energy_above_hull_meV_per_atom": 21, "magnetic_order": "none"}, "notes_on_the_results": {"notes": ["By Löwdin's projections, Ni1's d orbitals hold 8.79 electrons, and dxy + dx²−y² − (dxz + dyz)/2 − dz² is +0.14, with z along the axis of Vzz; Ni2's d orbitals hold 8.80 electrons, and dxy + dx²−y² − (dxz + dyz)/2 − dz² is +0.24, with z along the axis of Vzz. These counts move charge from anions to cations, so they compare only between sites with like neighbours, and to about 0.03 electron. A positive imbalance makes Vzz more positive, but uneven p orbitals, which aren't counted, often outweigh it.", "The gradient at Ni1 and Ni2 is less sure than the known error says. In our repeats of gradients over 0.3 × 10²¹ V/m² that passed our other checks, our DFT code's and VASP's sizes differed by over a quarter at 17 of 48 sites of Ni and 12 of 44 of Ir, against 4% of all others.", "At Y1, Y2 and Rh, a coarser mesh of k-points may change the gradient by up to a quarter, or by 0.04 × 10²¹ V/m² where it is small."]}, "run_times": {"this_property": ["Our DFT code, r²SCAN single point with electric field gradients (12 atoms, 1,323 k-points): 17 s on 16 vCPUs (AMD EPYC).", "Our DFT code, r²SCAN single point with electric field gradients (12 atoms, 500 k-points): 34 s on 4 vCPUs (AMD EPYC).", "Our DFT code, r²SCAN single point (12 atoms, 500 k-points): 47 s on 4 vCPUs (Intel Xeon).", "Together these used 9.9 vCPU-minutes."]}}